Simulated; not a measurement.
{"formula": "CoTi2O5", "space_group": "Cmcm", "property": "dielectric response", "method": {"name": "r²SCAN+U (U = 2.3 eV on Co and 1.4 eV on Ti) finite displacements for the vibrations and the Born charges, by forces and Berry phases, and HSE06 perturbation theory for the electronic permittivity, at 0 K, in its magnetic order and averaged over that order's domains", "program": "dft", "known_error": "In our tests of this method on magnetic insulators in which HSE06 gave a value, most of them with a U, the electronic permittivity was typically 5% from the measured one (12 crystals, whose mean errors reached 10%), and the static one typically 7% (15, many measured at room temperature, whose mean errors reached 21%)."}, "notes": ["Perturbation theory here doesn't take r²SCAN with spin, so the electronic permittivity is HSE06's, on the same structure.", "The indices and the reflectance, at normal incidence, hold well below the gap and above the vibrations, and the polarisability is by Clausius and Mossotti's relation. A single permittivity is a mean over directions, and the single index and the reflectance follow from the mean electronic permittivity. The principal indices are listed lowest first, and the birefringence is their spread.", "Tensors have x along a and y in the plane of a and b, and a Born tensor is that of the atom at its site's listed position, with a row for each direction of the field. An element's sites are numbered in the structure's order.", "The listed frequencies are harmonic, at Γ and transverse, with each degenerate set given once. Stability away from Γ wasn't calculated.", "The remaining notes are on the crystal's structure and ground state.", "In our tests on oxides, the gap in r²SCAN with a U missed measured ones by 0.5 eV on average, and was about as often too wide as too narrow.", "r²SCAN+U can choose the wrong magnetic order, or give one to a crystal that really has none."], "structure": {"cell": {"a": 3.725, "b": 9.754, "c": 10.114}, "sites": [["Co", "4c", 0, 0.1906, 0.25], ["Ti", "8f", 0, 0.1337, 0.5673], ["O", "4c", 0, 0.786, 0.25], ["O", "8f", 0, 0.0466, 0.1114], ["O", "8f", 0, 0.3137, 0.0599]], "relaxed_in": "r²SCAN+U (U = 2.3 eV on Co and 1.4 eV on Ti)", "starting_structure": "a calculated one from the Materials Project"}, "values": {"static_permittivity": 21.4, "electronic_permittivity": 4.81, "ionic_permittivity": 16.6, "refractive_index": 2.19, "principal_refractive_indices": [2.143, 2.19, 2.245], "birefringence": 0.101, "reflectance_below_the_gap": 0.14, "electronic_polarisability_Å3_per_formula_unit": 12.3, "static_permittivity_tensor": [[21.8, 0, 0], [0, 19.4, 0], [0, 0, 23.0]], "electronic_permittivity_tensor": [[4.8, 0, 0], [0, 5.04, 0], [0, 0, 4.59]], "born_charges_e": [{"site": "Co", "mean": 2.3, "tensor": [[1.96, 0, 0], [0, 2.39, 0], [0, 0, 2.54]]}, {"site": "Ti", "mean": 5.37, "tensor": [[5.83, 0, 0], [0, 5.56, 0.56], [0, 0.82, 4.71]]}, {"site": "O1", "mean": -2.67, "tensor": [[-2.22, 0, 0], [0, -1.86, 0], [0, 0, -3.92]]}, {"site": "O2", "mean": -2.3, "tensor": [[-0.93, 0, 0], [0, -3.64, 0.14], [0, 0.1, -2.34]]}, {"site": "O3", "mean": -2.88, "tensor": [[-4.78, 0, 0], [0, -2.18, -0.26], [0, -0.18, -1.67]]}], "infrared_active_frequencies_cm-1": [113, 168, 217, 243, 254, 263, 285, 320, 322, 330, 390, 422, 450, 518, 556, 635, 705, 740], "permittivity_that_each_adds": [0.04, 0.21, 0.03, 1.75, 0.89, 3.29, 1.23, 2.62, 0.16, 0.05, 3.35, 0.75, 0.81, 0.88, 0.01, 0.08, 0.06, 0.36], "other_optical_frequencies_cm-1": [105, 132, 160, 161, 173, 190, 205, 212, 217, 270, 277, 284, 300, 339, 362, 400, 423, 451, 475, 482, 485, 506, 602, 617, 627, 759, 776], "highest_polar_longitudinal_frequency_cm-1": 878}, "ground_state": {"method": "r²SCAN+U", "program": "dft", "energy_above_hull_meV_per_atom": 0, "magnetic_order": "antiferromagnetic"}, "notes_on_the_results": {"notes": ["Of the 16.6 that the ions add to the mean permittivity, 3.35 comes from the vibration at 390 cm⁻¹ (kinetic energy 83% O), 3.29 from that at 263 cm⁻¹ (59% O and 40% Ti) and 2.62 from that at 320 cm⁻¹ (59% O and 38% Ti). The lowest vibration that adds 0.1 or more is at 168 cm⁻¹ (66% Co and 25% Ti), and adds 0.21. The polar vibrations' mean frequency, weighted by what each adds and taken over inverse squares, is 306 cm⁻¹.", "The lowest optical vibration's kinetic energy is 66% Ti and 34% O, and the highest one's 92% O.", "The structure's symmetry forbids piezoelectricity.", "For comparison, the crystal was relaxed again and calculated wholly in PBEsol, with a U of 3.32 eV on Co. Its volume there is 1.5% smaller. Its gap on the k-mesh is then 1.95 eV. That gives a mean electronic permittivity of 5.99 and a static one of 25.6, with the lowest vibration at 97 cm⁻¹. That relaxation, and any run in PBEsol with phonons or Berry phases, count in this record's times, but not in its values."]}, "run_times": {"this_property": ["r²SCAN+U finite-difference Γ-point phonons with their ground state (32 atoms, 40 k-points, spin-polarised): 31 s on one H100 GPU.", "r²SCAN+U single point with Berry-phase polarisation, 27 runs (32 atoms, 72 k-points, spin-polarised): 12 to 72 s each on 16 vCPUs (AMD EPYC), summing to 26 min.", "HSE06 single point (32 atoms, 12 k-points, spin-polarised): 5.2 min on 16 vCPUs (AMD EPYC).", "HSE06 DFPT permittivity and Born charges with their ground state (32 atoms, 12 k-points, further k-points of its own for the field's response, spin-polarised): 6.8 min on 32 vCPUs (AMD EPYC).", "PBEsol+U single point, 3 runs (32 atoms, spin-polarised): from 14 s (36 k-points) to 62 s (120 k-points) on 4 vCPUs, summing to 94 s.", "PBEsol+U search for the lowest filling of the orbitals (32 atoms, 8 k-points, spin-polarised, light settings): 2.0 min on 4 vCPUs (AMD EPYC).", "PBEsol+U relaxation (32 atoms, 36 k-points, spin-polarised, 6 steps): 42 s on 4 vCPUs (AMD EPYC 9R45).", "PBEsol+U single point with band energies (32 atoms, 120 k-points, bands at 77 k-points, spin-polarised): 68 s on 4 vCPUs (AMD EPYC 9R45).", "PBEsol+U single point with band energies, 2 runs (32 atoms, 120 k-points, spin-polarised): 26 s (bands at 15 k-points) and 45 s (bands at 26 k-points) on 16 vCPUs.", "PBEsol+U DFPT Γ-point phonons, permittivity and Born charges with their ground state (32 atoms, 48 k-points, further k-points of its own for the field's response, spin-polarised): 5.4 min on 16 vCPUs (AMD EPYC).", "Together these used 14 vCPU-hours and 31 s of an H100."]}}